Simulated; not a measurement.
{"formula": "SrLaSbTe", "space_group": "R3m", "property": "point defect", "of": {"defect": "Zr on La's site"}, "method": {"name": "HSE06 supercell at one k-point, with the atoms held where r²SCAN+rVV10 left them after a search in PBEsol, and corrected for its size", "program": "VASP 6.6.1, with our DFT code for the band gap and the permittivities, and pydefect 0.10.1 for the correction"}, "notes": ["Charges from +1 to −1 were calculated, in a supercell of 48 atoms whose images lie 12.4 Å apart. There, at one mean-value k-point, away from Γ, VASP relaxed ten defect structures with PBEsol, and then, with r²SCAN+rVV10, the best at each charge that the defect held. A relaxation stops, often at its first step in the second functional, once it is predicted to gain under 4 meV more in the first or 8 meV in the second, and that gain is counted. One that runs out of steps may have up to 50 meV left. The size correction (after Kumagai and Oba) uses a static permittivity of 14.7 to 19.0 by axis.", "Only the nearest neighbours are listed, so longer bonds may be left out.", "A shallow level's depth isn't the hybrid's own, since the model takes its mass and permittivity from the study in r²SCAN.", "The remaining notes are on the crystal's structure and ground state.", "Without spin–orbit coupling, a narrow gap in r²SCAN+rVV10 of a compound of Sb, Te, Hg or Tl can be too wide as well as too narrow.", "With spin–orbit coupling a gap in r²SCAN+rVV10 is usually too narrow, so it needn't be nearer the real one than the gap without."], "caution": "Some of these results are doubtful; see the notes after them.", "structure": {"cell": {"a": 4.674, "c": 22.954}, "sites": [["Sr", "3a", 0, 0, 0], ["La", "3a", 0, 0, 0.4928], ["Sb", "3a", 0, 0, 0.7514], ["Te", "3a", 0, 0, 0.2448]], "relaxed_in": "r²SCAN+rVV10", "starting_structure": "a calculated one from the Alexandria database"}, "values": {"host_band_gap_eV": 0.91, "stable_charges": [1, 0], "transition_levels": [{"charges": "+1/0", "above_valence_band_eV": 0.9, "below_conduction_band_eV": 0.01, "kind": "shallow donor"}]}, "ground_state": {"method": "r²SCAN+rVV10", "program": "our DFT code", "energy_above_hull_meV_per_atom": 66, "magnetic_order": "none"}, "notes_on_the_results": {"notes": ["VASP then ran HSE06 on two of the defect's structures and on the perfect cell, with the atoms held. Those are the states that were stable in r²SCAN or might become so, with any other spin that lay lowest in PBEsol but that neither of the two could hold, and the hybrid hasn't tested any other charge. The valence-band top is the perfect cell's highest level, moved by r²SCAN's step from its k-point to the true top, and the gap of 0.9 eV is HSE06's by our DFT code. These values leave out spin–orbit coupling, which narrows the ground state's gap by 0.20 eV.", "As the Fermi level rises through the gap, the defect's charge goes from +1 to 0. (+1/0) is shallow: no deeper state of its electron was found, and a hydrogen-like model with a calculated band mass of 0.32 free-electron masses binds it by roughly 0.014 eV. No negative state was found to be stable in the gap.", "Counting from the valence-band top, the study from r²SCAN+rVV10's energies, in the same gap, has (+1/0) shallow, about 0.014 eV from the conduction-band bottom by a hydrogen-like model.", "At a charge of +1, it has 3 Sb at 2.91 Å and 3 Te at 3.20 Å, where La had 3 Sb at 3.20 Å and 3 Te at 3.34 Å.", "Where Zr has a partly filled d or f shell, its levels are less sure, since its structures and spins come from semilocal functionals, and a hybrid too can misplace such a shell. Much of the conduction-band bottom lies on La, whose 4f levels r²SCAN+rVV10 misplaces, so the defect's levels are less sure than usual. At a charge of −1 the extra electrons spread widely from each of the search's usual starting structures that settled in PBEsol, whose conduction band lies too low. So four distorted starting structures were relaxed again at a k-point where that band lies 0.23 eV higher. None gave a settled structure with those electrons localised in the gap. A DX centre isn't ruled out."], "on_the_method": {"known_error": "Twenty donors' levels were 0.13 eV from measured ones on average, but the eight deeper than 0.1 eV were 0.3 off and the worst 1.2."}}, "run_times": {"this_property": ["Our DFT code, r²SCAN single point, 2 runs (4 atoms): 5 s (64 k-points) and 9 s (256 k-points) on 4 vCPUs (AMD EPYC).", "Our DFT code, r²SCAN single point with band energies, 3 runs (4 atoms): from 6 s (108 k-points, bands at 4 k-points) to 13 s (196 k-points, bands at 98 k-points) on 4 vCPUs (AMD EPYC), summing to 27 s.", "Our DFT code, HSE06 single point (4 atoms, 108 k-points): 15 s on 16 vCPUs (AMD EPYC).", "Our DFT code, r²SCAN DFPT Γ-point phonons, permittivity and Born charges with their ground state (4 atoms, 196 k-points, further k-points of its own for the field's response): 38 s on 16 vCPUs (AMD EPYC).", "pydefect, finite-size charge corrections, 12 runs: 2 to 3 s each on 4 vCPUs, summing to 31 s.", "Its runs, timed or not, include those on the perfect crystal, and the semilocal search for the defect's structures."]}}